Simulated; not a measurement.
{"formula": "YSc5N6", "space_group": "C2/m", "property": "point defect", "of": {"defect": "C on N's site", "site": ["N", "4i", 0.2582, 0, 0.7446]}, "method": {"name": "r²SCAN supercell at one k-point, searched from several starting structures in PBEsol, corrected for its size, and set against HSE06's band edges", "program": "VASP 6.6.1, with our DFT code for the band edges and the permittivity, and pydefect 0.10.1 for the correction", "known_error": "Twenty-four acceptors' levels were 0.26 eV from measured ones on average, and mostly too deep; formation energies were 0.5 eV off for Schottky and Frenkel pairs, nearly all in halides, and a like calculation of neutral oxygen vacancies was 0.8 eV off."}, "notes": ["N₂ is taken as no richer than at 1000 K and 1 bar, and all else is at 0 K."], "caution": "Some of these results are doubtful; see the notes after them.", "structure": {"cell": {"a": 5.6, "b": 9.701, "c": 5.595, "beta": 109.46}, "sites": [["Y", "2a", 0, 0, 0], ["Sc", "2d", 0, 0.5, 0.5], ["Sc", "4g", 0, 0.3337, 0], ["Sc", "4h", 0, 0.1689, 0.5], ["N", "4i", 0.2582, 0, 0.7446], ["N", "8j", 0.2434, 0.3284, 0.7453]], "relaxed_in": "r²SCAN", "starting_structure": "a calculated one from the Alexandria database"}, "values": {"host_band_gap_eV": 0.95, "stable_charges": [0, -1], "transition_levels": [{"charges": "0/-1", "above_valence_band_eV": 0.42, "below_conduction_band_eV": 0.53}], "formation_energy_with_fermi_level_at_valence_band_top_eV": {"+1": 1.95, "0": 1.25, "-1": 1.67}, "formation_energy_with_fermi_level_in_mid_gap_eV": 1.19, "growth_for_these_energies": {"favours_the_defect": "most", "chemical_potentials_from_elements_at_0_K_eV": {"C": -0.58, "N": -3.58}, "in_equilibrium_with": ["the phases into which the crystal would decompose, in its place", "solid YN from the Materials Project", "solid Y₃C₄ from the Materials Project", "solid Y₂C from the Materials Project"]}, "unpaired_electrons": {"0": 1, "-1": 0}}, "ground_state": {"method": "r²SCAN", "program": "our DFT code", "energy_above_hull_meV_per_atom": 39, "magnetic_order": "none"}, "notes_on_the_results": {"notes": ["Charges from +1 to −1 were calculated, in a supercell of 72 atoms whose images lie 9.7 Å apart. There, at one mean-value k-point, away from Γ, VASP relaxed ten defect structures with PBEsol, and then, with r²SCAN, the best at each charge that the defect held. A relaxation stops, often at its first step in the second functional, once it is predicted to gain under 4 meV more in the first or 8 meV in the second, and that gain is counted. One that runs out of steps may have up to 50 meV left. The size correction (after Kumagai and Oba) uses a static permittivity of 61 to 68 by axis. Of two sites it is on the one that is lowest at a charge of −1, by 0.03 eV in PBEsol. Its other charges were started only there, and on another site its levels may differ.", "Aligned by the mean electrostatic potential, HSE06's valence-band top lies 0.40 eV below r²SCAN's, and its conduction-band bottom 0.18 eV above r²SCAN's, whose gap is 0.37 eV with the supercell's settings. Unless it is said below, a deep level stays put while those edges move, so its depth changes by that edge's shift.", "At a charge of −1, it has 5 Sc at 2.22 to 2.29 Å and 1 Y at 2.36 Å, where N had 5 Sc at 2.22 to 2.31 Å and 1 Y at 2.35 Å. At a charge of 0, with one unpaired electron and 41% of the atoms' spin on one C, it has 5 Sc at 2.27 to 2.34 Å and 1 Y at 2.35 Å, where N had 5 Sc at 2.22 to 2.31 Å and 1 Y at 2.35 Å.", "These energies put the crystal 39 meV per atom above its competing phases of other formulas, so it is taken as level with them, which narrows the chemical potentials' range or fixes them.", "The following capture's numbers are only for information, and aren't settled, since its level may in truth be shallow. At a charge of 0 the defect can capture an electron from the conduction-band bottom, which frees 0.53 eV. The atoms then move, by 0.9 amu^½ Å in mass-weighted distance, and give 0.33 eV to phonons, so the emission peaks at 0.20 eV. Of that relaxation, 0.15 eV is the correction for the cell's size, mostly for the ions' polarisation beyond it. The motion and its forces are only those within the cell. By the forces that set off that motion, the phonons' mean energy is 60 meV, and so the Huang–Rhys factor is 5.5. That makes the band 0.33 eV wide at half its height in the cold, and 0.37 eV at 300 K. The two states' parabolas cross 0.03 eV up, which is the classical barrier to capture without light. Any error in HSE06's gap passes into these energies.", "Not every starting structure settled in the search for a distortion that traps a hole at a charge of −1, so a lower state at a charge of 0 may have been missed.", "At a charge of +1, where it isn't stable, the last carriers may be the band's own, which only so small a cell holds near the defect. The depth of the level (0/−1) is nearly all the valence-band top's move to HSE06's and the size correction, so it may in truth be shallow. Only the nearest neighbours are listed, so longer bonds may be left out.", "The remaining notes are on the crystal's structure and ground state.", "In r²SCAN, a gap as narrow as this crystal's is often half the real one, or less."]}, "run_times": {"this_property": ["Our DFT code, r²SCAN single point (12 atoms, 4×4×4 k-mesh): 7 s on 4 vCPUs (Intel Xeon 6975P-C).", "Our DFT code, HSE06 single point with band energies (12 atoms, 5×5×5 k-mesh, bands at 2 k-points): 1.9 min on 16 vCPUs (Intel Xeon).", "Our DFT code, r²SCAN single point with band energies (12 atoms, 135 k-points, bands at 4 k-points): 12 s on 4 vCPUs (Intel Xeon 6975P-C).", "Our DFT code, r²SCAN DFPT Γ-point phonons, permittivity and Born charges with their ground state (12 atoms, 180 k-points, 8×8×8 k-mesh for the density and further k-points of its own for the field's response): 1.9 min on 16 vCPUs (AMD EPYC).", "pydefect, finite-size charge corrections, 13 runs: 2 to 3 s each on 4 vCPUs (AMD EPYC), summing to 35 s.", "Its runs, timed or not, include those on the perfect crystal, and any on an element, but not those behind its hull of competing phases."]}}